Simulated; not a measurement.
{"film": "amorphous In–Ga–Zn oxide (In:Ga:Zn = 10:1:1)", "defect": "an oxygen vacancy", "method": "Plane-wave PAW DFT in VASP 6.6.1, with the potentials In_d, Ga_d_GW, Zn, O and H, at 450 eV, in a periodic amorphous cell of about 72 metal atoms, made self-consistent at the one k-point (¼, ¼, ¼). Each run begins with a rough one in PBEsol, which in a charged cell gives a BRMIX warning, as it starts from neutral atoms. Every run is a single point at a structure that r²SCAN relaxed in our DFT code, in a cell that a learned potential had quenched. A defect's structure is a minimum from a search about one site. It needn't be the lowest there, nor its charge the stable one. The cell has one defect for about 100 O, and a uniform background cancels any charge. Its O are matched to the perfect film's by the least movement, which also names any vacant site, and a distance from the defect is from the nearest of that site and its H. r²SCAN and LAK are meta-GGAs, and HSE06 is a screened hybrid. A quadrupole coupling, as NMR sees it, is C_Q = eQV_zz/h, where V_zz is the largest principal value in size of the electric field gradient at the nucleus, with the atoms at rest and no spin. η is that tensor's asymmetry, from 0 to 1, and near 1 the sign of C_Q means little. Q is 2.85783 for ²H, −25.58 for ¹⁷O, 772 for ¹¹⁵In, 107 for ⁷¹Ga and 122 for ⁶⁷Zn, in mb (Pyykkö, Mol. Phys. 116, 1328, 2018), the last good to 8%. The cores are frozen, so their polarisation is left out. The atoms described are any H, any hydroxyl's O, the nearest metal to any H on metal and, where electrons are trapped, the nearby metal or pair of metals whose spheres gain most s electrons in r²SCAN. Beside an H, those must also match the metals that hold the electrons in our DFT code. If that leaves no O or no metal, the most changed one is added, which is that within 4 Å whose 1s level the defect moves most, up or down. In, Ga and Zn count as bonded to O within 2.65, 2.35 and 2.5 Å, and to H within 2.45, 2.2 and 2.25, and H to O within 1.3.", "film's_making": "The film is modelled by 7 cubic, periodic and stoichiometric cells of 177 atoms, with no surface and no hydrogen of their own. A learned potential cooled each from a melt, at 30 K/ps from 1,900 to 700 K, at no pressure. Most compositions were cooled more slowly, but those like this one then tend to crystallise. 1 more of this film's cells was dropped for beginning to crystallise. r²SCAN relaxed the cells to zero pressure, though a cube keeps a shear stress of about 1 GPa, and aged them: it put a vacancy (neutral, and +2) or a proton at each O, or a hydride beside each metal atom, relaxed, undid that and relaxed again, and kept any form that was over 0.04 eV lower with no O–O or metal–metal bond. A wider search can still find lower ones. A sputtered or ALD film isn't made so, and its structure may differ.", "known_errors": "Against PySCF's r²SCAN with all electrons in 11 small molecules, the gradients at In, Ga and Zn were on average 10 to 12% too small with the usual potentials, and 2 to 4% with semicore ones, which free the next s and p shells. With either they were about 4% too small at O, and 3% too large at H. In four cells of amorphous InGaZnO₄, semicore potentials raised In's by 10%, Ga's by 9% and Zn's by 4%. No value here is corrected for that. In five defects' cells with the usual potentials, a cutoff of 600 eV or four k-points moved an element's in r²SCAN by under 1% on average. No larger cell was tried, and no second code has repeated a film.", "lab_check": "Against seven measured couplings of Zn, Ga and O in crystalline oxides and hydroxides, r²SCAN's median miss was 20%, which misses our bar of 15%, LAK's 20% and HSE06's 18%. r²SCAN's were 20 to 26% too small at three Ga, 43% at the one Zn, and up to 17% too large at three O. With semicore potentials, which we tried afterwards, its median miss was 18%. We found none at In or H, or in a film.", "series": "Quadrupole couplings: oxygen vacancies in amorphous In–Ga–Zn oxide (In:Ga:Zn = 10:1:1)", "cell": {"name": "cell 3, site 85, from a later search", "atoms_with_no_defect": "In60 Ga6 Zn6 O105", "side_Å": 13.24, "film's_density_g/cm³": 6.57}, "charge": "+2", "metals_about_the_vacant_site_in_the_perfect_film": "In4", "atoms_within_4_Å_of_the_defect_or_described_below,_by_their_numbers_in_this_cell,_xyz_in_Å": "the vacant site: 0.00 0.00 0.00; O 168: -0.65 1.31 0.73; O 111: 1.70 -0.40 0.31; In 28: 1.12 1.57 -0.63; In 14: 0.74 -1.93 -0.65; In 22: 0.70 0.22 2.17; In 5: -2.22 0.61 -0.38; O 105: -0.21 0.92 -2.18; O 103: -0.43 -1.67 2.19; O 115: -1.13 -2.61 -0.59; O 82: 1.62 2.11 1.65; O 93: -2.99 -1.10 0.69; O 152: 1.71 -1.56 -2.43; Ga 62: -1.83 -2.64 1.24; O 79: 3.08 1.36 -1.34; In 23: -0.18 3.33 1.53; O 175: -3.10 -0.16 -2.03; Zn 67: 3.73 0.00 0.14; O 94: 0.78 3.73 -0.52; In 3: 0.42 -0.57 -3.79", "about_this_form": ["The perfect film here is a lower form of the cell, to which the search for this defect led."], "nuclei": [{"nucleus": "¹⁷O of atom 111", "is": "the most changed O within 4 Å", "neighbours_(and_how_many_O_each_metal_has)": "In at 2.05 Å (4 O), Zn at 2.08 Å (5 O), In at 2.20 Å (6 O), In at 2.26 Å (6 O)", "from_the_defect_Å": 1.77, "in_the_perfect_film": "Zn at 1.92 Å (4 O), In at 2.06 Å (5 O), In at 2.14 Å (6 O)", "moved_from_there_Å": 1.29, "in_the_perfect_film_in_r²SCAN": {"C_Q_MHz": -2.67, "η": 0.99}, "C_Q_MHz": {"r²SCAN": -2.5, "LAK": -2.34, "HSE06": -2.58}, "η": {"r²SCAN": 0.68, "LAK": 0.72, "HSE06": 0.65}}, {"nucleus": "¹¹⁵In of atom 14", "is": "the most changed metal within 4 Å", "neighbours": "O at 1.99, 2.05, 2.06 and 2.07 Å; nearest metal Zn at 3.15 Å", "from_the_defect_Å": 2.17, "in_the_perfect_film": "O at 2.02, 2.06, 2.07, 2.14 and 2.19 Å; nearest metal Zn at 3.11 Å", "moved_from_there_Å": 0.17, "in_the_perfect_film_in_r²SCAN": {"C_Q_MHz": -225, "η": 0.53}, "C_Q_MHz": {"r²SCAN": -284, "LAK": -282, "HSE06": -303}, "η": {"r²SCAN": 0.65, "LAK": 0.65, "HSE06": 0.65}}], "other_atoms_within_4_Å": {"columns": "the atom (and its neighbours), its distance from the defect in Å, C_Q in MHz in the perfect film in r²SCAN, the same here in r²SCAN, LAK and HSE06, and η here in r²SCAN", "rows": ["O 168 (In4) 1.64 1.72 -2.64 -2.41 -2.81 0.30", "In 28 (6 O, was 5 O) 2.03 -100 -116 -116 -122 0.48", "In 22 (6 O) 2.29 -161 -134 -132 -144 0.77", "In 5 (4 O, was 5 O) 2.34 265 -347 -344 -371 0.40", "O 105 (In3) 2.37 3.87 2.64 2.39 2.88 0.82", "O 103 (In3Ga) 2.79 -1.45 -0.92 -0.82 -0.97 0.77", "O 115 (In3Ga, was In2Ga) 2.91 2.94 -3.80 -3.53 -4.03 0.52", "O 82 (In3Zn) 3.13 1.20 -1.57 -1.45 -1.58 0.32", "O 93 (In3Ga) 3.26 -1.58 -2.16 -2.03 -2.28 0.59", "O 152 (In3Zn) 3.35 -1.64 -1.51 -1.53 -1.55 0.27", "Ga 62 (6 O) 3.44 -6.8 -8.2 -8.4 -8.5 0.49", "O 79 (In3Zn) 3.62 -2.32 2.80 2.56 3.03 0.96", "In 23 (6 O) 3.67 -168 150 149 158 0.57", "O 175 (In2Zn) 3.71 5.91 6.03 5.67 6.29 0.55", "Zn 67 (5 O, was 4 O) 3.73 18.3 -16.0 -16.4 -16.7 0.99", "O 94 (In4) 3.84 3.00 3.17 2.98 3.31 0.47", "In 3 (6 O) 3.85 -175 -197 -195 -207 0.52"]}, "run_times": ["r²SCAN ground state, with core levels and field gradients, in VASP, 2 runs (176 to 177 atoms): 637 to 953 s each on 16 vCPUs (AMD EPYC, Intel Xeon).", "LAK ground state, with core levels and field gradients, in VASP (176 atoms): 546 s on 16 vCPUs (AMD EPYC).", "HSE06 ground state, with core levels and field gradients, in VASP (176 atoms): 3,437 s on 16 vCPUs (AMD EPYC)."]}